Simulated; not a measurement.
{"formula": "SrPd6Ge4", "space_group": "P-6m2", "property": "plasma frequency and Fermi velocity", "method": {"name": "r²SCAN", "program": "The DFT code and BoltzTraP2 26.3.1", "known_error": "In our tests on 28 metals, its plasma frequencies missed the measured ones by 13% in the median and were mostly too high, most of all in the magnets Fe and FeSn, at 1.7 and 2.6 times the measured."}, "notes": ["BoltzTraP2 interpolated the bands from 3960 irreducible k-points. The sums over the Fermi surface are at 300 K, without spin–orbit coupling. The plasma frequency is Drude's, unscreened. All electrons are taken to have one mean free path λ, which isn't calculated. Correlations that make electrons heavier are left out."], "structure": {"cell": {"a": 7.292, "c": 4.012}, "sites": [["Sr", "1a", 0, 0, 0], ["Pd", "3j", 0.5353, 0.4647, 0], ["Pd", "3k", 0.2023, 0.7977, 0.5], ["Ge", "1c", "1/3", "2/3", 0], ["Ge", "3k", 0.8046, 0.1954, 0.5]], "relaxed_in": "r²SCAN", "starting_structure": "a calculated one from the Alexandria database"}, "values": {"plasma_frequency_eV": 3.64, "rms_fermi_velocity_1e5_m_per_s": 4.94, "resistivity_times_mean_free_path_1e-16_ohm_m2": 20.0, "lowest_plasma_frequency_eV": 3.33, "highest_plasma_frequency_eV": 4.19, "resistivity_times_mean_free_path_along_best_axis_1e-16_ohm_m2": 15.5, "resistivity_times_mean_free_path_along_worst_axis_1e-16_ohm_m2": 23.5}, "ground_state": {"method": "r²SCAN", "program": "dft", "energy_above_hull_meV_per_atom": 0, "magnetic_order": "none"}, "notes_on_the_results": {"notes": ["The plasma frequency is 3.33 eV in the ab plane and 4.19 along c, with a root mean square of 3.64. On their own k-mesh, these sums have 0.35 states per eV and atom at the Fermi level.", "The resistivity times λ is 23.5 × 10⁻¹⁶ Ω m² in the ab plane and 15.5 along c, with a harmonic mean of 20.0."]}, "run_times": {"this_property": ["r²SCAN single point with band energies (11 atoms, 360 k-points, bands at 56 k-points): 33 s on 4 vCPUs (AMD EPYC).", "r²SCAN single point with band energies, 14 runs (11 atoms, 360 k-points): from 17 s (bands at 108 k-points) to 57 s (bands at 990 k-points) on 16 vCPUs, summing to 9.0 min.", "BoltzTraP2, band interpolation and Boltzmann transport, 5 runs (11 atoms, 7 bands): from 7 s (56 irreducible k-points) to 30 s (1,495 irreducible k-points) on 4 vCPUs (AMD EPYC), summing to 62 s.", "BoltzTraP2, band interpolation and Boltzmann transport (11 atoms, 7 bands, 3,960 irreducible k-points): 2.4 min on 32 vCPUs (AMD EPYC).", "Together these used 3.8 vCPU-hours."]}}